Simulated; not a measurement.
{"formula": "CaPdGe3", "space_group": "P2/m", "property": "plasma frequency and Fermi velocity", "method": {"name": "r²SCAN", "program": "The DFT code and BoltzTraP2 26.3.1", "known_error": "In our tests on 28 metals, its plasma frequencies missed the measured ones by 13% in the median and were mostly too high, most of all in the magnets Fe and FeSn, at 1.7 and 2.6 times the measured."}, "notes": ["BoltzTraP2 interpolated the bands from 2147 irreducible k-points. The sums over the Fermi surface are at 300 K, without spin–orbit coupling. The plasma frequency is Drude's, unscreened. All electrons are taken to have one mean free path λ, which isn't calculated. Correlations that make electrons heavier are left out."], "caution": "The crystal's structure or ground state is in some doubt; see the notes after the results.", "structure": {"cell": {"a": 4.176, "b": 4.229, "c": 11.592, "beta": 100.18}, "sites": [["Ca", "2m", 0.1697, 0, 0.334], ["Pd", "2n", 0.4059, 0.5, 0.7763], ["Ge", "2m", 0.3829, 0, 0.8943], ["Ge", "2n", 0.0464, 0.5, 0.1072], ["Ge", "2n", 0.2808, 0.5, 0.5615]], "relaxed_in": "r²SCAN", "starting_structure": "a calculated one from the Alexandria database"}, "values": {"plasma_frequency_eV": 4.27, "rms_fermi_velocity_1e5_m_per_s": 7.08, "resistivity_times_mean_free_path_1e-16_ohm_m2": 20.3, "lowest_plasma_frequency_eV": 2.44, "highest_plasma_frequency_eV": 5.16, "resistivity_times_mean_free_path_along_best_axis_1e-16_ohm_m2": 15.1, "resistivity_times_mean_free_path_along_worst_axis_1e-16_ohm_m2": 49.8}, "ground_state": {"method": "r²SCAN", "program": "dft", "energy_above_hull_meV_per_atom": 54, "magnetic_order": "none"}, "notes_on_the_results": {"notes": ["The plasma frequency is 5.16 eV along b, 4.69 at 5° from a and 2.44 at 5° from the normal to the ab plane, with a root mean square of 4.27. On their own k-mesh, these sums have 0.28 states per eV and atom at the Fermi level.", "The resistivity times λ is 15.1 × 10⁻¹⁶ Ω m² along b, 16.3 at 5° from a and 49.8 at 5° from the normal to the ab plane, with a harmonic mean of 20.3.", "The remaining notes are on the crystal's structure and ground state.", "Another structure of this formula, one built by analogy with a form of SrPdGe₃, in space group I4mm, lies 10 meV per atom below the crystal."]}, "run_times": {"this_property": ["r²SCAN single point with band energies, 8 runs (10 atoms, 240 k-points): from 9 s (bands at 287 k-points) to 59 s (bands at 320 k-points) on 16 vCPUs, summing to 4.7 min.", "BoltzTraP2, band interpolation and Boltzmann transport, 4 runs (10 atoms, 5 bands): from 7 s (112 irreducible k-points) to 33 s (2,147 irreducible k-points) on 4 vCPUs (AMD EPYC), summing to 55 s.", "Together these used 78 vCPU-minutes."]}}